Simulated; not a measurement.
{"formula": "OsBr6F2", "space_group": "P2_1/c", "property": "effective masses", "method": {"name": "r²SCAN+rVV10 without spin–orbit coupling or phonons, as the bare bands' conductivity masses, averaged over each edge's carriers at 300 K", "program": "The DFT code and BoltzTraP2 26.3.1", "known_error": "We have no test on magnets, whose masses depend strongly on the functional."}, "notes": ["A carrier's mass is the harmonic mean over directions.", "The distance to the next band is the least at one k-point, among the states within 0.1 eV of the edge.", "Spin–orbit coupling on its heavy atoms can change the masses markedly.", "The moments are held in their order, which a real crystal may have lost at 300 K. Another order, even of nearly the same energy, can halve or double a heavy mass.", "Values are capped at 50 mₑ. A heavier mass is only rough, and the interpolation's noise can make it far too light.", "The remaining notes are on the crystal's structure and ground state.", "Without a U, the gap in r²SCAN+rVV10 of a compound with moments on an open d shell can be several times too narrow.", "With spin–orbit coupling a gap in r²SCAN+rVV10 is usually too narrow, so it needn't be nearer the real one than the gap without.", "The magnetic orders were compared without spin–orbit coupling, which is strong on Os, and can change which is lowest.", "r²SCAN+rVV10 can choose the wrong magnetic order, or give one to a crystal that really has none."], "caution": "Some of these results are doubtful; see the notes after them.", "values": {"electron_mass_mₑ": 2.1, "electron_masses_by_direction_mₑ": {"at 16° from the normal to the bc plane": 0.9, "along b": 3.1, "at 16° from c": "over 50"}, "electron_mass_within_layers_mₑ": 1.4, "electron_density_of_states_mass_mₑ": 3.5, "effective_density_of_conduction_states_at_300_K_per_cm3": 1.7e+20, "distance_to_the_next_conduction_band_of_its_spin_eV": 0.16, "hole_mass_mₑ": 2.0, "hole_masses_by_direction_mₑ": {"at 15° from the normal to the bc plane": 1.1, "along b": 1.8, "at 15° from c": "over 50"}, "hole_mass_within_layers_mₑ": 1.4, "hole_density_of_states_mass_mₑ": 4.7, "effective_density_of_valence_states_at_300_K_per_cm3": 2.5e+20, "distance_to_the_next_valence_band_of_its_spin_eV": 0.0}, "structure": {"cell": {"a": 7.866, "b": 7.144, "c": 8.937, "beta": 107.59}, "sites": [["Os", "2a", 0, 0, 0], ["Br", "4e", 0.159, 0.1953, 0.5353], ["Br", "4e", 0.2671, 0.6925, 0.5029], ["Br", "4e", 0.4469, 0.1897, 0.7544], ["F", "4e", 0.0454, 0.5275, 0.7186]], "relaxed_in": "r²SCAN+rVV10", "starting_structure": "a calculated one from the Alexandria database"}, "ground_state": {"method": "r²SCAN+rVV10", "program": "dft", "energy_above_hull_meV_per_atom": 48, "magnetic_order": "antiferromagnetic"}, "notes_on_the_results": {"notes": ["Electrons: 0.90 mₑ at 16° from the normal to the bc plane, 3.06 along b and 100 at 16° from c, with a harmonic mean of 2.07. Within the layers the mass runs from 0.90 mₑ at 16° from the normal to the bc plane to 3.06 along b, with a harmonic mean of 1.39. Their density-of-states mass, with all bands and valleys, is 3.53 mₑ. At the edge's own wavevector, the next band of its spin lies 0.32 eV higher. Among the states within 0.1 eV of the edge, that vertical distance falls to about 0.16 eV.", "Holes: 1.10 mₑ at 15° from the normal to the bc plane, 1.83 along b and 84 at 15° from c, with a harmonic mean of 2.05. Within the layers the mass runs from 1.10 mₑ at 16° from the normal to the bc plane to 1.83 along b, with a harmonic mean of 1.38. Their density-of-states mass, with all bands and valleys, is 4.67 mₑ. At the edge's own wavevector, the next band of its spin lies 0.20 eV lower. Among the states within 0.1 eV of the edge, that vertical distance falls to zero.", "The gap of these bands, 0.82 eV, is well under HSE06's, 1.74, so their edges may be other states than the real ones, or have other shapes.", "The magnetic cell is twice as large as the crystal's primitive cell. That folds the bands, so the next band can be the same one, brought from another wavevector.", "The remaining notes are on the crystal's structure and ground state.", "The ground state's band edges weren't searched for again with spin–orbit coupling, so its gap with that may be too wide."]}, "run_times": {"this_property": ["r²SCAN+rVV10 single point with band energies, 9 runs (36 atoms, 48 k-points, spin-polarised): from 53 s (bands at 21 k-points) to 6.7 min (bands at 160 k-points) on 16 vCPUs (Intel Xeon), summing to 35 min.", "BoltzTraP2, band interpolation and Boltzmann transport (36 atoms, 22 bands, 659 irreducible k-points): 19 s on 4 vCPUs (AMD EPYC).", "Together these used 9.5 vCPU-hours."]}}